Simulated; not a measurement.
{"formula": "Ba2H3I", "space_group": "P-3m1", "property": "surface energy and band edges", "of": {"face": "(1 0 -1 0)", "termination": "half a plane of HI, with BaH at 1.30 Å beneath it as cut"}, "method": {"name": "r²SCAN on a slab, with HSE06 for the band edges that are marked so", "program": "dft", "known_error": "In our tests on ten faces, ionisation energies were on average 0.4 eV off in HSE06 and 0.8 in r²SCAN, and up to 1.1 and 1.7 too low (MgO), and seven faces' affinities 0.3 and 0.4 eV off on average, and up to 0.9 and 1.2; the surface energy is untested."}, "notes": ["The band edges are the crystal's own, and leave out the face's states in the gap.", "The cut leaves half of one plane on each side, and a face that ends in a whole plane can have very different values.", "The cut breaks 13.7 Ba–H (2.63 to 3.00 Å) and 8.2 Ba–I (3.65 Å) bonds per nm², besides 8.2 H–H (2.85 Å) contacts, for the two new faces together.", "The slab is bare and stoichiometric. A learned potential (PET-OMat) chose its cut and starting positions, from which r²SCAN relaxed it, with its middle held. A reconstruction may have been missed.", "The values leave out spin–orbit coupling.", "The remaining notes are on the crystal's structure and ground state.", "The gap in r²SCAN is typically 20 to 30% too narrow, by our tests."], "values": {"surface_energy_J_per_m2": 0.45, "ionisation_energy_eV": 4.65, "electron_affinity_eV": 1.91, "ionisation_energy_hse06_eV": 4.93, "electron_affinity_hse06_eV": 1.78, "gap_at_face_eV": 2.56, "empty_surface_states_below_conduction_bottom_eV": 0.19, "tensile_surface_stress_averaged_over_directions_N_per_m": -0.1, "outer_atoms_move_out_from_slab_middle_A": {"H": -0.51, "I": -0.02}}, "structure": {"cell": {"a": 4.511, "c": 8.094}, "sites": [["Ba", "2d", "1/3", "2/3", 0.184], ["H", "1a", 0, 0, 0], ["H", "2d", "1/3", "2/3", 0.8564], ["I", "1b", 0, 0, 0.5]], "relaxed_in": "r²SCAN", "starting_structure": "a calculated one from the Materials Project", "slab": {"atoms": 72, "thickness_A": 23.4, "surface_cell": {"a": 8.09, "b": 9.02, "gamma": 90.0}}}, "ground_state": {"method": "r²SCAN", "program": "dft", "energy_above_hull_meV_per_atom": 0, "magnetic_order": "none"}, "run_times": {"this_property": ["The learned potential PET-OMat, first guess at the structure, which DFT may not use (6 atoms): 6 s on 4 vCPUs (AMD EPYC).", "The learned potential PET-OMat, screening and relaxations of candidate slabs, 3 runs (at most 128 atoms): from 18 s (1 face) to 3.2 min (12 faces) on 16 vCPUs, summing to 4.2 min.", "r²SCAN relaxation in a fixed cell, 6 runs (cell with vacuum): from 18 s (24 atoms, 12 k-points, 5 steps) to 40 s (72 atoms, 4 k-points, 4 steps) on 16 vCPUs (AMD EPYC), summing to 2.6 min.", "r²SCAN single point, 7 runs (cell with vacuum): from 11 s (36 atoms, 15 k-points) to 29 s (72 atoms, 9 k-points) on 16 vCPUs (AMD EPYC), summing to 2.2 min.", "r²SCAN single point, 5 runs: from 8 s (12 atoms, 45 k-points) to 25 s (24 atoms, 15 k-points, cell with vacuum) on 4 vCPUs (AMD EPYC), summing to 69 s.", "r²SCAN single point with band energies, 3 runs (cell with vacuum): from 33 s (36 atoms, 15 k-points, bands at 22 k-points) to 77 s (72 atoms, 9 k-points, bands at 14 k-points) on 16 vCPUs (AMD EPYC), summing to 2.8 min.", "r²SCAN single point with band energies (6 atoms, 75 k-points, bands at 1 k-point): 5 s on 4 vCPUs (AMD EPYC).", "HSE06 single point with band energies (6 atoms, 75 k-points, bands at 4 k-points): 10 s on 16 vCPUs (AMD EPYC).", "HSE06 single point, 3 runs (cell with vacuum): from 25 s (24 atoms, 6 k-points) to 69 s (48 atoms, 4 k-points) on 16 vCPUs (AMD EPYC), summing to 2.6 min.", "Together these used 4.0 vCPU-hours.", "These runs were for 3 cuts of its faces together."]}}